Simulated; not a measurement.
{"formula": "CaCuCl3", "space_group": "C2/c", "property": "spin–orbit splittings at the band edges", "method": {"name": "r²SCAN with spin–orbit coupling", "program": "dft", "known_error": "In our tests on 11 semiconductors with no atom heavier than tellurium, r²SCAN's split-off energies were typically 5% under the measured ones (in Carrier and Wei, arXiv:cond-mat/0403409), while its gaps are usually too narrow, and its spin splittings have had only one test against measurement (Sakano et al., arXiv:1205.3005)."}, "notes": ["The bands, and so the gap, were made self-consistent with spin–orbit coupling, with no atom moved.", "The crystal has an inversion, which with time reversal keeps every level twofold, so no band's spins are split.", "Coordinates of k are in the reciprocal axes of the conventional cell.", "The remaining notes are on the crystal's structure and ground state.", "r²SCAN binds monovalent Cu in halides too weakly against divalent Cu and the metal, by 0.3 to 0.5 eV for each Cu atom in our tests against measurement. So it makes the real CuCl, CuBr and CuI unstable, and halides with less Cu too stable.", "r²SCAN+rVV10 puts Cu's and Ag's filled d levels too high, so such a compound's gap is typically 1 to 2 eV too narrow, and can close."], "caution": "The crystal's structure or ground state is in some doubt; see the notes after the results.", "structure": {"cell": {"a": 11.924, "b": 11.736, "c": 6.937, "beta": 101.59}, "sites": [["Ca", "4e", 0, 0.0884, 0.25], ["Ca", "4e", 0, 0.7327, 0.25], ["Cu", "8f", 0.1137, 0.4175, 0.2835], ["Cl", "8f", 0.1201, 0.0883, 0.6283], ["Cl", "8f", 0.128, 0.2526, 0.1222], ["Cl", "8f", 0.1325, 0.4224, 0.612]], "relaxed_in": "r²SCAN+rVV10", "starting_structure": "a calculated one from the Alexandria database"}, "values": {"r²SCAN_gap_without_the_coupling_eV": 2.61, "r²SCAN_gap_with_the_coupling_eV": 2.55, "valence_top_at": "near k = (0, 0.5, 0)", "conduction_bottom_at": "Γ", "valence_spin_splitting_meV": 0, "valence_spin_splitting_coefficient_α_eV_Å": 0, "conduction_spin_splitting_meV": 0, "conduction_spin_splitting_coefficient_α_eV_Å": 0}, "ground_state": {"method": "r²SCAN+rVV10", "program": "dft", "energy_above_hull_meV_per_atom": 43, "magnetic_order": "none"}, "notes_on_the_results": {"notes": ["Without the coupling, neither edge is a threefold level that lies clear of the other bands, so no split-off energy is given.", "The remaining notes are on the crystal's structure and ground state.", "The crystal's strongest bonds, judged by their lengths, formed layers before its relaxation, and now form a three-dimensional network."]}, "run_times": {"this_property": ["r²SCAN single point (20 atoms, 24 k-points): 25 s on 4 vCPUs (Intel Xeon).", "r²SCAN single point (20 atoms, 96 k-points): 15 s on 16 vCPUs (Intel Xeon).", "r²SCAN single point with band energies, 2 runs (20 atoms, 24 k-points): 12 s (bands at 20 k-points) and 26 s (bands at 67 k-points) on 16 vCPUs (Intel Xeon).", "r²SCAN+SOC single point with band energies (20 atoms, 24 k-points, with a search for the band edges over many further k-points): 37 s on 16 vCPUs (Intel Xeon).", "Together these used 26 vCPU-minutes."]}}